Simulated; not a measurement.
{"step": "AlH2Cl* → AlH2* + Cl*", "face": "NiAl(110)", "about": "Part of a network of reactions for the thermal atomic layer deposition of NiAl on itself. The slab was cut from the crystal at rev-vdW-DF2's lattice (a = 2.881 Å), and is 6.2 Å thick, with its lowest 50% of atoms held and Al and Ni outermost. In rev-vdW-DF2 it had the lowest surface energy of 8 endings of 5 low-index faces that aren't polar, each in its smallest cell, at chemical potentials midway between those of the film's equilibria with its two neighbouring solids. In rev-vdW-DF2's tests of this slab with Cl, CO and an adatom, a finer k-mesh than the energies' moved an energy of adsorption by up to 0.02 eV (1.2%), a wider cell (where the site was the same) by 0.01 eV (1.1%), and more held layers by 0.04 eV (2.9%), where the percentages are of those energies' mean size.", "method": "Plane-wave PAW DFT in our DFT code. rev-vdW-DF2 made the structures and vibrations, from starts that learned potentials proposed, and r²SCAN+rVV10, optB88-vdW and RPBE are single points on those structures. optB88-vdW is close kin to rev-vdW-DF2, so their agreement shows little, and RPBE has no dispersion, so it binds large fragments too weakly. A star marks what is adsorbed. Each fragment is alone in its cell on a clean face, where a film that grows is crowded and rough. Energies are electronic, with no zero-point energy unless they say so. The slab is Al32Ni32, with its lowest 32 atoms held, in a cell of 0.94 nm² by 22.5 Å, with a dipole correction. Its k-mesh is 2×2 shifted for structures and 3×3 for energies, which are extrapolated from a Gaussian smearing of 0.2 eV. Each energy had a search for lower electronic states. rev-vdW-DF2's also tested for a magnet, and the other methods have spin only where it found one. Wavenumbers are with the slab held still, so by the reduced mass the stretch of a bond to one of its atoms is too low, by up to about half where that atom is much the lighter. Reactants and products are each at their lowest found, and apart, from runs that aren't among those timed here. Free molecules and solids were relaxed in rev-vdW-DF2 too, in cells and meshes of their own, and each method has one cutoff for them and the slab. Atoms count as bonded within 1.22 times the sum of their covalent radii plus 0.1 Å, and hollows of different stacking aren't told apart.", "search": "The learned potential PET-MAD began 18 scans and 40 guesses with the bonds half made, and refined the lowest, which it also tried at 24 other places. Another learned potential climbed from 32 copies of the lowest tops. DFT tried 2 of the lowest paths, and a lower one may exist. Moves between sites and conformers are taken to be faster than the step. One calculator jumped between all these structures, which is the likely cause of any warning on its trajectory's energy.", "known_errors": ["Against 15 barriers of small molecules on Ru, Rh, Ir and NiAl, derived from measurements (three are those of functionals that match molecular beams, one of them RPBE), the mean absolute error was 0.41 eV (46% of the mean size) in rev-vdW-DF2, 0.50 (55%) in r²SCAN+rVV10, 0.35 (39%) in optB88-vdW and 0.16 (18%) in RPBE. On average rev-vdW-DF2 put the 7 from the gas 0.56 eV (77%) too low, the 5 splittings on the surface 0.29 eV (31%) too low and the 3 recombinations 0.28 eV (22%) too high. In rev-vdW-DF2, 29 differences between them of over 0.2 eV (0.87 on average) were 58% off, and 86% had the right sign. So rev-vdW-DF2 missed our pass mark (0.2 eV and 25%, with differences under 50% off and 85% right in sign). RPBE met it. Trends between faces are barely tested. No measured case had a halogen, a precursor or a large ligand, or was on Mo or a silicide.", "In all 26 whole reactions that were checked against tabulated enthalpies (of metal halides, carbonyls and RuO₄), all four methods put the way from the gaseous precursor to the film too far uphill, by a mean 1.6 to 1.9 eV a molecule (47% to 57% of the mean size). Their spread doesn't show this error, and how it's shared among the steps is unknown.", "A random 162 steps were searched again on PET-MAD alone, about three times as hard and from another seed. In rev-vdW-DF2 its top was over 0.1 eV lower (about 14% of a typical barrier) in 24, and that much higher in 11. Only 10 of the lower ones were converged saddles that lead to the products, and those were at most 0.5 eV lower.", "As a test of the program alone, VASP made r²SCAN+rVV10 single points on the same structures for 1099 steps of smaller fragments without spin. Its barriers differed from our DFT code's by a mean 0.004 eV (0.6% of their mean size), and by at most 0.03."], "outcome": "In DFT a rough band between a minimum of the reactants and one of the products showed no saddle above both, so the top is the highest minimum on it.", "top_above_the_reactants_eV": {"rev-vdW-DF2": 0.48, "r²SCAN+rVV10": 0.5, "optB88-vdW": 0.51, "RPBE": 0.7, "range": "0.22 eV, 40% of their mean size (0.03 eV without RPBE)"}, "top_above_the_free_molecule_eV": {"rev-vdW-DF2": -1.49, "r²SCAN+rVV10": -1.88, "optB88-vdW": -1.37, "RPBE": -0.72, "range": "1.16 eV, 85% of their mean size (0.51 eV without RPBE)", "signs": "agree"}, "reaction_energy_eV": {"rev-vdW-DF2": 0.48, "r²SCAN+rVV10": 0.47, "optB88-vdW": 0.52, "RPBE": 0.68, "range": "0.21 eV, 39% of their mean size (0.05 eV without RPBE)", "signs": "agree"}, "rates": {"about": "By transition-state theory, at kT/h over the highest in free energy of the top and the two sides, with no tunnelling, diffusion or count of equivalent paths. Where two fragments meet, a constant is per site, and is to be multiplied by both coverages. The adsorbate's atoms vibrate harmonically on a rigid slab, with imaginary modes and those under 50 cm⁻¹ raised to that, which understates the entropy of what is loosely bound.", "°C": [200, 300, 400], "forward": {"rev-vdW-DF2_zero_point_change_to_the_top_eV": -0.04, "rev-vdW-DF2_prefactor_over_the_top_at_300_°C_per_s": "2.9e+13", "log10_rate_constant_per_s": {"rev-vdW-DF2": [8.4, 9.4, 10.1], "r²SCAN+rVV10": [8.4, 9.4, 10.1], "optB88-vdW": [8.0, 9.0, 9.8], "RPBE": [6.2, 7.6, 8.5], "range": [2.2, 1.8, 1.6], "range_without_RPBE": [0.4, 0.4, 0.3]}}, "backward": {"rev-vdW-DF2_zero_point_change_to_the_top_eV": 0.0, "rev-vdW-DF2_prefactor_over_the_top_at_300_°C_per_s": "2.0e+13", "log10_rate_constant_per_s": {"rev-vdW-DF2": [13.0, 13.1, 13.1], "r²SCAN+rVV10": [13.0, 13.1, 13.1], "optB88-vdW": [13.0, 13.1, 13.1], "RPBE": [13.0, 13.1, 13.1], "range": [0.0, 0.0, 0.0], "range_without_RPBE": [0.0, 0.0, 0.0]}}, "from_the_gas": {"about": "Of an ideal gas that is trapped at every collision, and then either leaves or takes this step, on 15 sites a nm².", "collisions_per_site_and_s_at_10_Pa": [10000.0, 9100.0, 8400.0], "log10_chance_per_collision": {"rev-vdW-DF2": [0.0, 0.0, 0.0], "r²SCAN+rVV10": [0.0, 0.0, 0.0], "optB88-vdW": [0.0, 0.0, 0.0], "RPBE": [0.0, 0.0, 0.0], "range": [0.0, 0.0, 0.0], "range_without_RPBE": [0.0, 0.0, 0.0]}}}, "in_rev-vdW-DF2": {"apart": {"AlH2Cl*": "Al to 2 Al and 2 Ni; H to 1 Ni; H to 1 Al", "AlH2*": "Al to 2 Al and 2 Ni; H to 1 Ni", "Cl*": "Cl to 1 Al and 2 Ni"}, "along_the_path": {"before": {"eV_against_the_top_on_the_structures_mesh": -0.44, "parting_Al1–Cl2_Å": 2.27, "bonded": "Al to 2 Al and 2 Ni; Cl to 1 Al; H to 1 Ni"}, "top": {"eV_against_the_top_on_the_structures_mesh": 0.0, "parting_Al1–Cl2_Å": 3.4, "bonded": "Al to 2 Al and 2 Ni; Cl to 1 Al and 1 Ni; H to 1 Ni"}, "after": {"eV_against_the_top_on_the_structures_mesh": 0.0, "parting_Al1–Cl2_Å": 3.4, "bonded": "Al to 2 Al and 2 Ni; Cl to 1 Al and 1 Ni; H to 1 Ni"}}, "at_the_top": {"bonds_to_the_slab_Å": {"Al1–Ni(s)": [2.35, 2.41], "Al1–Al(s)": [2.79, 2.82], "Cl2–Al(s)": [2.33], "Cl2–Ni(s)": [2.55], "H3–Ni(s)": [1.56]}, "own_bonds_Å": {"Al1–H3": 1.85, "Al1–H4": 1.58}, "bader_charge_e": -0.12, "bader_charges_e": {"Al1": 1.74, "Cl2": -0.71, "H3": -0.46, "H4": -0.68}, "work_function_eV": {"clean": 4.89, "with_it": 4.92}, "d_band_centre_of_the_bonded_atoms_when_clean_eV": -1.53, "largest_move_of_a_slab_atom_Å": 0.21, "wavenumbers_cm-1": "43 69 137 170 216 292 298 389 449 916 1608 1899", "structure_Å": "Al1 0.00 0.00 1.82; Cl2 -2.62 2.17 1.84; H3 0.83 1.63 1.56; H4 -0.06 -0.12 3.40; Al(s) -1.64 1.28 -0.08; Al(s) 1.76 -1.09 -0.04; Ni(s) 0.87 1.35 0.03; Ni(s) -0.79 -1.05 -0.13; Ni(s) -2.44 3.74 -0.16"}}, "notes": ["Another path has a saddle in rev-vdW-DF2, at +0.04 eV from this top.", "No barrier was sought between the gas and its adsorbed state."], "run_times": ["a search for a fragment's poses with the learned potential PET-MAD (68 atoms): 168 s on 16 vCPUs (AMD EPYC).", "a search for a step's saddles with the learned potential PET-MAD (68 atoms): 752 s on 16 vCPUs (AMD EPYC).", "rev-vdW-DF2 search for a saddle and its ends in our DFT code, with the learned potential PET-MAD choosing the steps, 2 runs (68 atoms): 99 to 851 s each on 16 vCPUs (AMD EPYC).", "rev-vdW-DF2 relaxation of a slab in our DFT code (64 atoms): 23 s on 16 vCPUs (AMD EPYC).", "rev-vdW-DF2 single point on a slab in our DFT code, with a search for lower electronic states, 3 runs (64 to 68 atoms): 11 to 181 s each on 16 vCPUs (AMD EPYC).", "r²SCAN+rVV10 single point on a slab in our DFT code, with a search for lower electronic states, 2 runs (64 to 68 atoms): 71 to 94 s each on 16 vCPUs (AMD EPYC).", "optB88-vdW single point on a slab in our DFT code, with a search for lower electronic states, 2 runs (64 to 68 atoms): 18 to 34 s each on 16 vCPUs (AMD EPYC).", "RPBE single point on a slab in our DFT code, with a search for lower electronic states, 2 runs (64 to 68 atoms): 17 to 33 s each on 16 vCPUs (AMD EPYC).", "searches for saddles and their ends with a learned potential, and not DFT (68 atoms): 16 s on one shared H100.", "rev-vdW-DF2 force constants of an adsorbate by finite differences in our DFT code (68 atoms): 164 s on 16 vCPUs (AMD EPYC)."]}